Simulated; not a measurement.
{"formula": "C6H7Cl2N", "space_group": "P-1", "property": "spin–orbit splittings at the band edges", "method": {"name": "r²SCAN with spin–orbit coupling", "program": "dft", "known_error": "In our tests on 11 semiconductors with no atom heavier than tellurium, r²SCAN's split-off energies were typically 5% under the measured ones (in Carrier and Wei, arXiv:cond-mat/0403409), while its gaps are usually too narrow, and its spin splittings have had only one test against measurement (Sakano et al., arXiv:1205.3005)."}, "notes": ["The bands, and so the gap, were made self-consistent with spin–orbit coupling, with no atom moved.", "The crystal has an inversion, which with time reversal keeps every level twofold, so no band's spins are split.", "Coordinates of k are in the reciprocal axes of the conventional cell.", "The remaining notes are on the crystal's structure and ground state.", "In a crystal of molecules, the gap in r²SCAN+rVV10 was typically 35 to 45% narrower than by G₀W₀ in our tests."], "structure": {"cell": {"a": 6.809, "b": 7.405, "c": 7.414, "alpha": 70.96, "beta": 76.99, "gamma": 72.5}, "sites": [["C", "2i", 0.1439, 0.1863, 0.2168], ["C", "2i", 0.2071, 0.1143, 0.0577], ["C", "2i", 0.2513, 0.4759, 0.0416], ["C", "2i", 0.2928, 0.2275, 0.8852], ["C", "2i", 0.317, 0.411, 0.8792], ["C", "2i", 0.3581, 0.1701, 0.702], ["H", "2i", 0.0734, 0.1081, 0.3544], ["H", "2i", 0.1129, 0.4211, 0.3212], ["H", "2i", 0.1878, 0.9702, 0.0726], ["H", "2i", 0.2618, 0.6152, 0.0514], ["H", "2i", 0.2592, 0.2754, 0.5967], ["H", "2i", 0.3838, 0.5015, 0.7466], ["H", "2i", 0.5198, 0.1757, 0.6459], ["N", "2i", 0.1653, 0.3638, 0.204], ["Cl", "2i", 0.1675, 0.6732, 0.4062], ["Cl", "2i", 0.3343, 0.9305, 0.7207]], "relaxed_in": "r²SCAN+rVV10", "starting_structure": "a measured one from the Crystallography Open Database"}, "values": {"r²SCAN_gap_without_the_coupling_eV": 2.85, "r²SCAN_gap_with_the_coupling_eV": 2.84, "valence_top_at": "zone-boundary point k = (0, 0.5, 0.5)", "conduction_bottom_at": "Γ", "valence_spin_splitting_meV": 0, "valence_spin_splitting_coefficient_α_eV_Å": 0, "conduction_spin_splitting_meV": 0, "conduction_spin_splitting_coefficient_α_eV_Å": 0}, "ground_state": {"method": "r²SCAN+rVV10", "program": "dft", "energy_above_hull_meV_per_atom": 189, "magnetic_order": "none"}, "notes_on_the_results": {"notes": ["Without the coupling, neither edge is a threefold level that lies clear of the other bands, so no split-off energy is given."]}, "run_times": {"this_property": ["r²SCAN single point, 2 runs (32 atoms): 6 s (36 k-points) and 11 s (144 k-points) on 16 vCPUs (AMD EPYC).", "r²SCAN single point with band energies, 2 runs (32 atoms, 36 k-points): 6 s (bands at 29 k-points) and 13 s (bands at 145 k-points) on 16 vCPUs (AMD EPYC).", "r²SCAN+SOC single point with band energies (32 atoms, 36 k-points, with a search for the band edges over many further k-points): 13 s on 16 vCPUs (AMD EPYC).", "Together these used 13 vCPU-minutes."]}}